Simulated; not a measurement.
{"formula": "C20H11F2NO2", "space_group": "P-1", "property": "spin–orbit splittings at the band edges", "method": {"name": "r²SCAN with spin–orbit coupling", "program": "dft", "known_error": "In our tests on 11 semiconductors with no atom heavier than tellurium, r²SCAN's split-off energies were typically 5% under the measured ones (in Carrier and Wei, arXiv:cond-mat/0403409), while its gaps are usually too narrow, and its spin splittings have had only one test against measurement (Sakano et al., arXiv:1205.3005)."}, "notes": ["The bands, and so the gap, were made self-consistent with spin–orbit coupling, with no atom moved.", "The crystal has an inversion, which with time reversal keeps every level twofold, so no band's spins are split.", "Coordinates of k are in the reciprocal axes of the conventional cell.", "The remaining notes are on the crystal's structure and ground state.", "In a crystal of molecules, the gap in r²SCAN+rVV10 was typically 35 to 45% narrower than by G₀W₀ in our tests."], "structure": {"cell": {"a": 7.961, "b": 8.352, "c": 11.691, "alpha": 72.29, "beta": 77.31, "gamma": 74.99}, "sites": [["C", "2i", 0.033, 0.0998, 0.1919], ["C", "2i", 0.0622, 0.9675, 0.293], ["C", "2i", 0.0683, 0.4525, 0.7002], ["C", "2i", 0.0689, 0.0512, 0.6029], ["C", "2i", 0.0941, 0.3201, 0.805], ["C", "2i", 0.1273, 0.7757, 0.8098], ["C", "2i", 0.1943, 0.4514, 0.598], ["C", "2i", 0.2255, 0.9354, 0.6008], ["C", "2i", 0.2426, 0.1882, 0.8069], ["C", "2i", 0.259, 0.7932, 0.7027], ["C", "2i", 0.2948, 0.5246, 0.9106], ["C", "2i", 0.3128, 0.3851, 0.0162], ["C", "2i", 0.3446, 0.3225, 0.5973], ["C", "2i", 0.3653, 0.1914, 0.703], ["C", "2i", 0.4149, 0.668, 0.7072], ["C", "2i", 0.403, 0.7407, 0.0795], ["C", "2i", 0.4137, 0.6079, 0.1823], ["C", "2i", 0.4358, 0.5286, 0.8095], ["C", "2i", 0.4354, 0.3141, 0.394], ["C", "2i", 0.4592, 0.2559, 0.0209], ["H", "2i", 0.0464, 0.4436, 0.3036], ["H", "2i", -0.0005, 0.3217, 0.8874], ["H", "2i", 0.0454, 0.1584, 0.5245], ["H", "2i", 0.1309, 0.1166, 0.1109], ["H", "2i", 0.1863, 0.8754, 0.2945], ["H", "2i", 0.2058, 0.3852, 0.0916], ["H", "2i", 0.2645, 0.0842, 0.8877], ["H", "2i", 0.2865, 0.843, 0.0741], ["H", "2i", 0.3235, 0.9513, 0.5199], ["H", "2i", 0.3067, 0.6048, 0.2581], ["H", "2i", 0.4706, 0.151, 0.1026], ["O", "2i", 0.2955, 0.292, 0.3863], ["O", "2i", 0.4764, 0.3264, 0.4979], ["N", "2i", 0.1478, 0.6466, 0.9103], ["F", "2i", 0.1751, 0.5782, 0.4957], ["F", "2i", 0.51, 0.0655, 0.7011]], "relaxed_in": "r²SCAN+rVV10", "starting_structure": "a measured one from the Crystallography Open Database"}, "values": {"r²SCAN_gap_without_the_coupling_eV": 2.17, "r²SCAN_gap_with_the_coupling_eV": 2.17, "valence_top_at": "zone-boundary point k = (0.5, 0, 0)", "conduction_bottom_at": "Γ", "valence_spin_splitting_meV": 0, "valence_spin_splitting_coefficient_α_eV_Å": 0, "conduction_spin_splitting_meV": 0, "conduction_spin_splitting_coefficient_α_eV_Å": 0}, "ground_state": {"method": "r²SCAN+rVV10", "program": "dft", "energy_above_hull_meV_per_atom": 292, "magnetic_order": "none"}, "notes_on_the_results": {"notes": ["Without the coupling, neither edge is a threefold level that lies clear of the other bands, so no split-off energy is given.", "The remaining notes are on the crystal's structure and ground state.", "Its volume ends 7% smaller and its cell's b ends 8% shorter than in the measured structure from which it began. The calculation leaves out thermal and zero-point expansion."]}, "run_times": {"this_property": ["r²SCAN single point, 2 runs (72 atoms): 22 s (18 k-points) and 31 s (60 k-points) on 16 vCPUs (Intel Xeon).", "r²SCAN single point with band energies, 3 runs (72 atoms, 18 k-points): from 21 s (bands at 15 k-points) to 54 s (bands at 46 k-points) on 16 vCPUs, summing to 1.9 min.", "r²SCAN+SOC single point with band energies (72 atoms, 18 k-points, with a search for the band edges over many further k-points): 85 s on 16 vCPUs (Intel Xeon).", "Together these used 66 vCPU-minutes."]}}